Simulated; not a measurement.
{"formula": "NiIrCuGa", "space_group": "Pmmm", "property": "Bader charges", "method": {"name": "r²SCAN, with Bader's analysis of the density", "program": "our DFT code", "known_error": "In our tests on over 100 crystals, our DFT code's and VASP's mean charges of an element differed by 0.01 e in the median, and by about 0.3 e at most, in perchlorates, where our DFT code's match a calculation with all the electrons."}, "notes": ["A Bader charge is not an oxidation state: in a salt it's usually smaller, and in an alloy it also counts how the atoms share the space.", "Our own script averages the atoms' charges, and gives any maximum of the density on a bond between two like atoms of a non-metal or metalloid to those atoms.", "Electrons between the atoms, as in an electride, count as an atom's unless the density has a maximum there.", "The values leave out spin–orbit coupling."], "structure": {"cell": {"a": 3.493, "b": 3.756, "c": 3.804}, "sites": [["Ni", "1a", 0, 0, 0], ["Ir", "1g", 0, 0.5, 0.5], ["Cu", "1f", 0.5, 0.5, 0], ["Ga", "1d", 0.5, 0, 0.5]], "relaxed_in": "r²SCAN", "starting_structure": "a calculated one from the Alexandria database"}, "values": {"mean_charges_e": {"Ni": 0.01, "Ir": -0.82, "Cu": 0.15, "Ga": 0.65}, "mean_basin_volumes_Å3": {"Ni": 11.1, "Ir": 17.6, "Cu": 10.5, "Ga": 10.7}}, "ground_state": {"method": "r²SCAN", "program": "our DFT code", "energy_above_hull_meV_per_atom": 48, "magnetic_order": "none"}, "run_times": {"this_property": ["Our DFT code, r²SCAN single point with Bader charges (4 atoms, 4,200 k-points): 45 s on 4 vCPUs (AMD EPYC)."]}}